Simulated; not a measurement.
{"material": "PtSSe (Se–Pt–S from the bottom) on PtSe₂, parallel", "series": ["One layer on PtSe₂, parallel, on a common lattice: the upper layer changes", "PtSSe (Se–Pt–S from the bottom) on one layer, parallel, on a common lattice: the lower layer changes"], "method": "Plane-wave PAW DFT in VASP, with static nuclei and a dipole correction, for a free-standing stack. It's relaxed in r²SCAN+rVV10 at 400 eV and 12×12 k-points, and again in each of rev-vdW-DF2, optB86b-vdW and LDA, on that method's own lattice. The layers are strained to one lattice, at which their tensions cancel, so there is no moiré. HSE06-D3(BJ) gives single points on the r²SCAN+rVV10 structures, at 350 eV and 9×9 k-points. Levels are generalised Kohn–Sham ones, on the mesh and the lines of symmetry, or for HSE06 on its mesh and at the main method's edges and valleys. Spin–orbit coupling is left out unless it's named, and starts with spin were tried in r²SCAN+rVV10. Each layer's type of structure is assumed, and it may never have been made in that form. The whole upper layer is shifted along the cell's long diagonal, and at each shift only its mean place in the plane is held. Each stacking keeps its symmetry, which in the hollows is threefold. Barriers and stresses are read from a Fourier series through those energies and slopes. Real bilayers switch by moving their walls, so the barrier gives no coercive field. The FFT grids are set by hand, so that compared runs share them, and VASP warns wherever one is under its accurate size.", "definitions": "In the eclipsed stacking the facing anions lie over each other, and the hollow ones are a third and two thirds of the cell's long diagonal from it. A stacking's letters are its planes' sites from the bottom, with capitals for the anions and a space between layers. Two layers are parallel if the sites run the same way from the first plane of each to its second. The binding energy is against the layers alone on the same lattice, per area of one interface, and a spacing is between the facing planes of atoms. The potential's step is the electrostatic potential in the vacuum above less that below, and so is positive where the dipole points up. An electron's vacuum level is that much higher below than above. The polarisation is the dipole per area, which is ε₀ times the step. The moved electrons are those that cross the middle of a gap as the layers are put together.", "known_errors": ["Against measurements, r²SCAN+rVV10's mean absolute error, as a share of their mean, is 16% for the steps of BN's and four dichalcogenides' parallel stacks of 2 to 6 layers (chiefly Wang et al., arXiv:2108.07659, and Cao et al., arXiv:2407.20303; 14 values, mostly too low; 18% in changes between like cases, with 13 of 16 the right way; mark met); 2.8% for a BN bilayer's steps up to 1.7 GPa (arXiv:2609.30491; 5 values, mostly too high; 13% in changes between like cases, with 10 of 10 the right way; mark met); 6% for the splittings at K between the layers of WSe₂ (2 values; 36% in changes between like cases, with 1 of 1 the right way; mark met); 7% for bilayers' shear modes (10 values, mostly too low; 29% in changes between like cases, with 4 of 4 the right way; mark met); 6% for their breathing modes (7 values, mostly too low; 48% in changes between like cases, with 5 of 5 the right way; mark met); 51% for a shear wall's width in WS₂ (Weston et al., arXiv:1911.12664, who don't define it; 1 value, too high; mark missed); 0.3% for hexagonal layers' lattice constants, against their bulk crystals' (11 values, mostly too high; 2.2% in changes between like cases, with 53 of 53 the right way; mark met); 1.6% for the distances between layers' middles, against their bulk crystals' (13 values, mostly too high; 3.4% in changes between like cases, with 67 of 67 the right way; mark met). The marks are our own, and were set beforehand.", "Barriers and binding energies weren't checked against measurements. In an early sample of these bilayers, the bridge's energy differs from the RPA's by 6% (40 cases, and 30% at worst) in r²SCAN+rVV10, and by 77% (40 cases, mostly above, and 124% at worst) in HSE06-D3(BJ). Neither the RPA nor HSE06-D3(BJ) has its own spacings, on which that energy depends steeply.", "The LDA has no long-range dispersion. Its binding energies in an early sample of bilayers differ from r²SCAN+rVV10's by 34% (144 cases, mostly below, and 50% at worst).", "In an early sample, Quantum ESPRESSO differs from VASP by 7% (47 cases, mostly below, and at worst −9.9 against +1.9 mV) in the step, and 11% (56 cases, mostly below, and 18% at worst) in the bridge's energy. Each such percentage is the sum of the differences' sizes over the sum of the values'. A later case can differ by more than the sample's worst.", "A Janus layer's own step differs between the codes through Quantum ESPRESSO's potentials, which were made for PBE. In one MoSSe layer its step is 11% under VASP's with PseudoDojo's and 5% over with SG15's, while harder potentials move VASP's by under 2%.", "Band edges and gaps weren't checked against measurements. These methods' gaps, HSE06's included, are usually under a free layer's quasiparticle gap."], "layers_from_the_bottom": [{"layer": "PtSe₂", "structure": "octahedral (T)", "r²SCAN+rVV10": {"own_lattice_constant_A": 3.687, "strain_percent": -1.12, "size_of_its_own_step_V": 0.0}}, {"layer": "PtSSe (Se–Pt–S from the bottom)", "structure": "octahedral (T)", "r²SCAN+rVV10": {"own_lattice_constant_A": 3.607, "strain_percent": 1.09, "size_of_its_own_step_V": 0.736}}], "symmetry": "The two hollow stackings aren't related by symmetry, so they can differ in energy, and their dipoles needn't be opposite.", "lattice_constant_A": {"r²SCAN+rVV10": 3.646, "rev-vdW-DF2": 3.669, "optB86b-vdW": 3.666, "LDA": 3.636}, "binding_energy_in_the_lower_hollow_meV_per_A2": {"r²SCAN+rVV10": 19.04, "LDA": 18.04}, "stackings": {"first hollow": {"sites": "AbC AbC", "spacing_A": {"r²SCAN+rVV10": 2.973, "rev-vdW-DF2": 2.687, "optB86b-vdW": 2.701, "LDA": 2.409}, "potential's_step_mV": {"r²SCAN+rVV10": -706.0, "rev-vdW-DF2": -682.6, "optB86b-vdW": -688.4, "LDA": -641.9, "HSE06-D3(BJ)": -746.3}, "upward_force_left_on_the_upper_layer_eV_per_A_per_cell": {"HSE06-D3(BJ)": -0.164}, "electrons_moved_up_1e12_per_cm2": {"r²SCAN+rVV10": [-0.65]}, "shear_mode_of_rigid_layers_per_cm": {"r²SCAN+rVV10": 17.6, "optB86b-vdW": 23.5, "LDA": 32.6}, "breathing_mode_of_rigid_layers_per_cm": {"r²SCAN+rVV10": 21.5, "rev-vdW-DF2": 24.0, "optB86b-vdW": 23.6, "LDA": 32.1}, "gap_eV": {"r²SCAN+rVV10": 0.961, "rev-vdW-DF2": 0.508, "rev-vdW-DF2 with spin–orbit coupling": 0.452, "optB86b-vdW": 0.538, "LDA": 0.307, "HSE06": 1.365}, "valence_and_conduction_edges_against_the_vacuum_above_eV": {"r²SCAN+rVV10": [-6.189, -5.228], "rev-vdW-DF2": [-5.918, -5.409], "rev-vdW-DF2 with spin–orbit coupling": [-5.854, -5.402], "optB86b-vdW": [-5.888, -5.35], "LDA": [-5.667, -5.36], "HSE06": [-6.408, -5.043]}, "their_places": {"r²SCAN+rVV10": ["0.24 of the way from Γ to K, with 56% and 44% on the layers from the bottom", "0.50 of the way from Γ to M, with 54% and 46% on the layers from the bottom"], "rev-vdW-DF2 with spin–orbit coupling": ["0.21 of the way from Γ to K, with 61% and 39% on the layers from the bottom", "0.52 of the way from Γ to M, with 55% and 45% on the layers from the bottom"], "HSE06": ["0.24 of the way from Γ to K, with 55% and 45% on the layers from the bottom", "0.50 of the way from Γ to M, with 56% and 44% on the layers from the bottom"]}}, "second hollow": {"sites": "AbC BcA", "energy_over_the_first_hollow_meV_per_cell": {"r²SCAN+rVV10": 7.9, "LDA": 68.22, "HSE06-D3(BJ)": 46.74}, "spacing_A": {"r²SCAN+rVV10": 3.182, "rev-vdW-DF2": 3.082, "optB86b-vdW": 3.083, "LDA": 2.975}, "potential's_step_mV": {"r²SCAN+rVV10": -713.9, "rev-vdW-DF2": -697.1, "optB86b-vdW": -702.6, "LDA": -662.2, "HSE06-D3(BJ)": -753.7}, "upward_force_left_on_the_upper_layer_eV_per_A_per_cell": {"HSE06-D3(BJ)": -0.142}, "electrons_moved_up_1e12_per_cm2": {"r²SCAN+rVV10": [-0.54]}, "shear_mode_of_rigid_layers_per_cm": {"r²SCAN+rVV10": 13.0, "optB86b-vdW": 12.4, "LDA": 12.4}, "breathing_mode_of_rigid_layers_per_cm": {"r²SCAN+rVV10": 26.0, "rev-vdW-DF2": 26.8, "optB86b-vdW": 26.8, "LDA": 28.5}, "gap_eV": {"r²SCAN+rVV10": 1.12, "rev-vdW-DF2": 0.838, "rev-vdW-DF2 with spin–orbit coupling": 0.749, "optB86b-vdW": 0.856, "LDA": 0.738, "HSE06": 1.558}, "valence_and_conduction_edges_against_the_vacuum_above_eV": {"r²SCAN+rVV10": [-6.344, -5.224], "rev-vdW-DF2": [-6.197, -5.359], "rev-vdW-DF2 with spin–orbit coupling": [-6.114, -5.365], "optB86b-vdW": [-6.16, -5.304], "LDA": [-6.083, -5.345], "HSE06": [-6.577, -5.02]}, "their_places": {"r²SCAN+rVV10": ["0.24 of the way from Γ to K, with 57% and 43% on the layers from the bottom", "0.75 of the way from Γ to K, with 68% and 32% on the layers from the bottom"], "rev-vdW-DF2 with spin–orbit coupling": ["0.25 of the way from Γ to K, with 64% and 36% on the layers from the bottom", "0.75 of the way from Γ to K, with 64% and 36% on the layers from the bottom"], "HSE06": ["0.24 of the way from Γ to K, with 56% and 44% on the layers from the bottom", "0.72 of the way from Γ to K, with 71% and 29% on the layers from the bottom"]}}, "bridge": {"sites": "midway between the hollows", "energy_over_the_first_hollow_meV_per_cell": {"r²SCAN+rVV10": 22.92, "LDA": 74.83, "HSE06-D3(BJ)": 62.56}, "spacing_A": {"r²SCAN+rVV10": 3.229, "LDA": 2.95}, "potential's_step_mV": {"r²SCAN+rVV10": -712.1, "LDA": -656.1, "HSE06-D3(BJ)": -751.8}, "upward_force_left_on_the_upper_layer_eV_per_A_per_cell": {"HSE06-D3(BJ)": -0.141}}, "eclipsed": {"sites": "AbC CaB", "energy_over_the_first_hollow_meV_per_cell": {"r²SCAN+rVV10": 88.28, "LDA": 142.51, "HSE06-D3(BJ)": 191.06}, "spacing_A": {"r²SCAN+rVV10": 3.821, "rev-vdW-DF2": 3.712, "optB86b-vdW": 3.709, "LDA": 3.653}, "potential's_step_mV": {"r²SCAN+rVV10": -718.5, "rev-vdW-DF2": -700.8, "optB86b-vdW": -706.0, "LDA": -666.5, "HSE06-D3(BJ)": -758.2}, "upward_force_left_on_the_upper_layer_eV_per_A_per_cell": {"HSE06-D3(BJ)": -0.112}}}, "sliding_between_the_hollows": {"change_in_the_step_from_the_first_to_the_second_mV": {"r²SCAN+rVV10": -7.8, "rev-vdW-DF2": -14.5, "optB86b-vdW": -14.3, "LDA": -20.3, "HSE06-D3(BJ)": -7.5}, "half_the_change_in_polarisation_pC_per_m": {"r²SCAN+rVV10": 0.035, "rev-vdW-DF2": 0.064, "optB86b-vdW": 0.063, "LDA": 0.09, "HSE06-D3(BJ)": 0.033}, "methods_agree_on_that_change's_sign": "yes", "methods_agree_on_the_lower_hollow": "yes", "barrier_from_the_lower_hollow_meV_per_cell": {"r²SCAN+rVV10": 22.92, "LDA": 76.18}, "barrier_from_the_lower_hollow_meV_per_A2": {"r²SCAN+rVV10": 1.991, "LDA": 6.653}, "barrier_from_the_higher_hollow_meV_per_cell": {"r²SCAN+rVV10": 15.02, "LDA": 7.96}, "largest_shear_stress_out_of_the_lower_hollow_MPa": {"r²SCAN+rVV10": 501.0, "LDA": 1645.0}}, "r²SCAN+rVV10_along_the_long_diagonal": {"shift_from_the_eclipsed_stacking_A": [0.0, 1.052, 2.105, 2.631, 3.157, 3.684, 4.21, 5.262], "energy_meV_per_cell": [88.28, 59.46, 0.0, 13.92, 22.92, 16.37, 7.9, 58.18], "spacing_A": [3.821, 3.527, 2.973, 3.111, 3.229, 3.221, 3.182, 3.534], "potential's_step_mV": [-718.5, -715.4, -706.0, -708.7, -712.1, -713.2, -713.9, -715.7]}, "r²SCAN+rVV10_structure_in_the_first_hollow": {"cell_A": [[3.1573, -1.8229, 0.0], [3.1573, 1.8229, 0.0], [0.0, 0.0, 23.0]], "fractional_positions": {"Se": "0.0000 0.0000 0.3216; 0.6667 0.6667 0.4389; 0.0000 0.0000 0.5682", "Pt": "0.3333 0.3333 0.3806; 0.3333 0.3333 0.6256", "S": "0.6667 0.6667 0.6784"}}, "run_times": ["r²SCAN+rVV10 relaxation in VASP, 15 runs (3 to 6 atoms): 46 to 297 s each on 8 vCPUs (AMD EPYC, Intel Xeon).", "r²SCAN+rVV10 relaxation in VASP, 6 runs (6 atoms): 199 to 618 s each on 16 vCPUs (AMD EPYC, Intel Xeon).", "r²SCAN+rVV10 single point and bands in VASP, 2 runs (6 atoms): 110 to 116 s each on 16 vCPUs (AMD EPYC).", "r²SCAN+rVV10 single points in VASP, 2 runs (6 atoms): 338 to 705 s each on 8 vCPUs (AMD EPYC, Intel Xeon).", "rev-vdW-DF2 relaxation in VASP, 18 runs (3 to 6 atoms): 22 to 348 s each on 8 vCPUs (AMD EPYC, Intel Xeon).", "rev-vdW-DF2 single point and bands in VASP, 2 runs (6 atoms): 94 to 117 s each on 8 vCPUs (AMD EPYC).", "rev-vdW-DF2 single point and bands with spin–orbit coupling in VASP, 2 runs (6 atoms): 250 to 259 s each on 16 vCPUs (AMD EPYC).", "rev-vdW-DF2 single points in VASP, 2 runs (6 atoms): 244 to 342 s each on 8 vCPUs (AMD EPYC, Intel Xeon).", "optB86b-vdW relaxation in VASP, 18 runs (3 to 6 atoms): 26 to 454 s each on 8 vCPUs (AMD EPYC, Intel Xeon).", "optB86b-vdW single point and bands in VASP, 2 runs (6 atoms): 53 to 115 s each on 8 vCPUs (AMD EPYC).", "optB86b-vdW single points in VASP, 2 runs (6 atoms): 300 to 329 s each on 8 vCPUs (AMD EPYC, Intel Xeon).", "LDA relaxation in VASP, 18 runs (3 to 6 atoms): 18 to 371 s each on 8 vCPUs (AMD EPYC, Intel Xeon).", "LDA single point and bands in VASP, 2 runs (6 atoms): 81 to 98 s each on 8 vCPUs (AMD EPYC).", "LDA single points in VASP, 2 runs (6 atoms): 186 to 240 s each on 8 vCPUs (AMD EPYC).", "HSE06-D3(BJ) single point in VASP, 4 runs (6 atoms): 396 to 1,027 s each on 32 vCPUs (AMD EPYC).", "r²SCAN+rVV10 single points with spin in VASP, 2 runs (6 atoms): 465 to 565 s each on 8 vCPUs (AMD EPYC).", "r²SCAN+rVV10 single points of the layers, together and alone, in VASP, 2 runs (6 atoms): 183 to 191 s each on 8 vCPUs (AMD EPYC)."]}